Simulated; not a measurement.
{"formula": "Zr3Cu2Zn7", "space_group": "R-3m", "property": "magnetic moments under pressure", "method": {"name": "r²SCAN, from cells of slightly less and more volume with the shape and atoms relaxed, at 0 K", "program": "dft", "known_error": "In our tests of r²SCAN on three strongly magnetic metals, the net moment's fall with pressure was within 12% of the measured one in two of them, but three times too small in YFe₂, and in 29 crystals whose d ln m/d ln V was 1 or more, another meta-GGA found no magnetic order in half, and typically differed by a factor of two in the rest."}, "notes": ["The remaining notes are on the crystal's structure and ground state.", "r²SCAN can give a metal moments that are too large, or that the real one lacks, and can choose the wrong order."], "structure": {"cell": {"a": 5.128, "c": 24.55}, "sites": [["Zr", "3a", 0, 0, 0], ["Zr", "6c", 0, 0, 0.1428], ["Cu", "6c", 0, 0, 0.3345], ["Zn", "3b", 0, 0, 0.5], ["Zn", "18h", 0.1641, 0.8359, 0.2517]], "relaxed_in": "r²SCAN", "starting_structure": "a calculated one from the Alexandria database"}, "values": {"log_moment_slope_with_log_volume": 0.36, "hydrostatic_bulk_modulus_GPa": 121}, "ground_state": {"method": "r²SCAN", "program": "dft", "energy_above_hull_meV_per_atom": 18, "magnetic_order": "ferromagnetic"}, "notes_on_the_results": {"notes": ["With 2% less and more volume (steps of 0.02 in ln V), and the shape and atoms relaxed, in the same magnetic order, the pressure changes by +2.54 and −2.32 GPa, which is a bulk modulus of 121 GPa. Each 1% of volume changes a by 0.35% and c by 0.30%.", "The integral of the spin density's size, which is 0.22 μB per atom, changes by −0.70% when squeezed and by +0.74% when stretched, so d ln m/d ln V is 0.36. The net moment changes by −0.011 and +0.012 μB per formula unit."]}, "run_times": {"this_property": ["r²SCAN relaxation in a fixed cell, 5 runs (12 atoms, 500 k-points, spin-polarised): from 15 s to 39 s (both of those: 2 steps) on 16 vCPUs, summing to 2.2 min."]}}